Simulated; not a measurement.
{"formula": "KTl2YCl6", "space_group": "P2_1/c", "property": "refractive index and optical absorption", "method": {"name": "r²SCAN with spin–orbit coupling, by independent particles, with the shift that would give HSE06's gap without the coupling, and without excitons, local fields or phonons", "program": "dft", "known_error": "In our tests it missed 15 measured gaps of compounds of Tl, Pb or Bi by 0.4 eV on average, mostly too low, and eight refractive indices were 4% too high."}, "notes": ["Each transition is smeared by 0.1 eV, which limits how well an onset is placed.", "In our tests on five halides of Tl or Pb, HSE06's gap with the coupling was 0.4 to 1.0 eV narrower than the measured one.", "The remaining notes are on the crystal's structure and ground state.", "The gap of a halide in r²SCAN+rVV10 is typically 25 to 35% too narrow, by our tests.", "With spin–orbit coupling a gap in r²SCAN+rVV10 is usually too narrow, so it needn't be nearer the real one than the gap without."], "values": {"refractive_index_at_long_wavelengths": 1.84, "electronic_permittivity": 3.39, "refractive_index_at_589_nm": 1.89, "refractive_index_at_589_nm_by_polarisation": {"nearly perpendicular to the ab plane": 1.88, "at 10° from a": 1.89, "along b": 1.9}, "birefringence_at_long_wavelengths": 0.022, "birefringence_at_589_nm": 0.024, "abbe_number": 26, "onset_of_direct_absorption_at_1_per_μm_eV": 4.91, "onset_above_band_gap_eV": 0.01, "onset_of_direct_absorption_at_10_per_μm_eV": 5.08, "direct_absorption_at_589_nm_per_μm": 0, "efficiency_of_an_ideal_solar_cell_0.5_μm_thick_by_direct_absorption_percent": 0.0}, "structure": {"cell": {"a": 7.132, "b": 8.07, "c": 12.377, "beta": 121.6}, "sites": [["K", "2a", 0, 0, 0], ["Tl", "4e", 0.2072, 0.0843, 0.7439], ["Y", "2d", 0.5, 0, 0.5], ["Cl", "4e", 0.1463, 0.1639, 0.4558], ["Cl", "4e", 0.277, 0.7194, 0.4331], ["Cl", "4e", 0.3946, 0.0508, 0.2644]], "relaxed_in": "r²SCAN+rVV10", "starting_structure": "a calculated one from the Alexandria database"}, "ground_state": {"method": "r²SCAN+rVV10", "program": "dft", "energy_above_hull_meV_per_atom": 24, "magnetic_order": "none"}, "notes_on_the_results": {"notes": ["Every transition is moved up by 0.55 eV, which without the coupling would make the least direct gap 5.29 eV, as in HSE06. The coupling narrows r²SCAN's least direct gap by 0.39 eV, to 4.35 eV, which the shift makes 4.90 eV. It narrows r²SCAN's band gap by 0.40 eV, and the same change turns the 5.29 eV in HSE06 into 4.89 eV.", "The polarisations' onsets lie close together: their spread, from where one reaches 1 per μm to where all do, is 0.04 eV.", "Up to 12 eV, the mean ε₂, smoothed by 0.1 eV, has peaks of 2.6 at 5.3 eV, 5.4 at 6.9 eV and 3.0 at 9.9 eV.", "Without the coupling, by the same functional and shift, absorption would reach 1 per μm at 5.33 eV, which is 0.04 eV above its band gap of 5.29 eV; the index at 589 nm would be 1.87; the Abbe number would be 28.1; a film's efficiency would be 0.0%."]}, "run_times": {"this_property": ["r²SCAN single point (20 atoms, 24 k-points): 18 s on 4 vCPUs (Intel Xeon).", "r²SCAN single point (20 atoms, 72 k-points): 12 s on 16 vCPUs (Intel Xeon).", "r²SCAN single point with band energies, 2 runs (20 atoms, 24 k-points): 11 s (bands at 21 k-points) and 22 s (bands at 53 k-points) on 16 vCPUs (Intel Xeon).", "HSE06 single point with band energies (20 atoms, 12 k-points, bands at 9 k-points): 44 s on 16 vCPUs (Intel Xeon).", "r²SCAN+SOC single point with band energies (20 atoms, 24 k-points, with a search for the band edges over many further k-points): 31 s on 16 vCPUs (Intel Xeon).", "r²SCAN+SOC single point with independent-particle optics (20 atoms, 36 k-points, 288-point k-mesh for the optics, 408 bands): 13 min on 16 vCPUs (Intel Xeon).", "r²SCAN single point with independent-particle optics (20 atoms, 36 k-points, 288-point k-mesh for the optics, 204 bands): 54 s on 16 vCPUs (Intel Xeon).", "r²SCAN single point with independent-particle optics (20 atoms, 36 k-points, 204 bands, k·p interpolation between the k-points): 3.1 min on 4 vCPUs (Intel Xeon).", "Together these used 4.6 vCPU-hours."]}}